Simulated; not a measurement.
{"formula": "CoCuZnGa", "space_group": "P4mm", "property": "plasma frequency and Fermi velocity", "method": {"name": "r²SCAN", "program": "The DFT code and BoltzTraP2 26.3.1", "known_error": "In our tests on 28 metals, its plasma frequencies missed the measured ones by 13% in the median and were mostly too high, most of all in the magnets Fe and FeSn, at 1.7 and 2.6 times the measured."}, "notes": ["BoltzTraP2 interpolated the bands from 2256 irreducible k-points. The sums over the Fermi surface are at 300 K, without spin–orbit coupling, averaged over magnetic domains. The plasma frequency is Drude's, unscreened. All electrons are taken to have one mean free path λ, which isn't calculated. Correlations that make electrons heavier are left out.", "These are the figures of the magnetic order that is given, and can change much with that order.", "The remaining notes are on the crystal's structure and ground state.", "r²SCAN puts the magnetic metals Cr, Fe and Co too low in energy beside many of their compounds, so one that has been made can seem unstable, most of all where that element is among its competing phases.", "r²SCAN can give a metal moments that are too large, or that the real one lacks, and can choose the wrong order."], "caution": "The crystal's structure or ground state is in some doubt; see the notes after the results.", "structure": {"cell": {"a": 2.945, "c": 5.673}, "sites": [["Co", "1a", 0, 0, 0], ["Cu", "1a", 0, 0, 0.4939], ["Zn", "1b", 0.5, 0.5, 0.7496], ["Ga", "1b", 0.5, 0.5, 0.2277]], "relaxed_in": "r²SCAN", "starting_structure": "a calculated one from the Alexandria database"}, "values": {"plasma_frequency_eV": 5.18, "rms_fermi_velocity_1e5_m_per_s": 6.12, "resistivity_times_mean_free_path_1e-16_ohm_m2": 12.2, "lowest_plasma_frequency_eV": 4.67, "highest_plasma_frequency_eV": 5.42, "resistivity_times_mean_free_path_along_best_axis_1e-16_ohm_m2": 11.4, "resistivity_times_mean_free_path_along_worst_axis_1e-16_ohm_m2": 14.3}, "ground_state": {"method": "r²SCAN", "program": "dft", "energy_above_hull_meV_per_atom": 73, "magnetic_order": "antiferromagnetic"}, "notes_on_the_results": {"notes": ["The plasma frequency is 5.42 eV in the ab plane and 4.67 along c, with a root mean square of 5.18. On their own k-mesh, these sums have 0.34 states per eV and atom at the Fermi level.", "The resistivity times λ is 11.4 × 10⁻¹⁶ Ω m² in the ab plane and 14.3 along c, with a harmonic mean of 12.2.", "The remaining notes are on the crystal's structure and ground state.", "In its magnetic order, a distortion strains the crystal by up to 2.9%, which is averaged out in the structure that is given."]}, "run_times": {"this_property": ["r²SCAN single point with band energies, 10 runs (8 atoms, 882 k-points, spin-polarised): from 18 s (bands at 320 k-points) to 41 s (bands at 328 k-points) on 16 vCPUs, summing to 4.1 min.", "BoltzTraP2, band interpolation and Boltzmann transport, 4 runs (8 atoms): from 12 s (8 bands, 328 irreducible k-points) to 35 s (10 bands, 2,256 irreducible k-points) on 4 vCPUs (Intel Xeon), summing to 79 s.", "Together these used 71 vCPU-minutes."]}}